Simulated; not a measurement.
{"formula": "RuAsS", "space_group": "P2_1/c", "property": "relaxed structure and formation energy", "method": {"name": "r²SCAN", "program": "dft", "known_error": "On compounds other than oxides and halides in our tests, it missed measured formation enthalpies by 0.06 eV per atom and volumes by 1.6% on average. Its competing phases and elements may have used one too. Put on one zero, their energies agreed within 0.13 meV per atom in nine of ten, but about one magnetic run in fifty ended in another state."}, "notes": ["A learned potential took the relaxation's first steps, and DFT finished it. No distortion of lower symmetry was looked for, except any that an order of spins or orbitals brings, so the crystal may be unstable against one.", "The hull is built from a list of measured and predicted phases of these elements, in the same method. Most of those were relaxed by a learned potential and then loosely by DFT, which in a few left the potential's cell as it was.", "In our tests the cohesive energies of 22 transition metals missed by 0.4 eV per atom on average, and a compound carries its elements' errors in proportion.", "Our list of phases has no other structure of this formula, so none was compared.", "The relaxed crystal is itself among the listed phases, one from the Materials Project."], "structure": {"cell": {"a": 5.924, "b": 5.91, "c": 5.97, "beta": 111.15}, "sites": [["Ru", "4e", 0.216, 0.0052, 0.2036], ["As", "4e", 0.35, 0.6259, 0.1283], ["S", "4e", 0.1573, 0.126, 0.815]], "relaxed_in": "r²SCAN", "before_relaxation": {"source": "a calculated one from the Materials Project", "space_group": "P2_1/c", "cell": {"a": 5.924, "b": 5.91, "c": 5.97, "beta": 111.12}, "sites": [["Ru", "4e", 0.216, 0.0052, 0.2036], ["As", "4e", 0.3502, 0.6263, 0.1282], ["S", "4e", 0.1572, 0.1261, 0.8151]]}}, "values": {"formation_energy_eV_per_atom": -0.599, "energy_above_hull_meV_per_atom": 0, "cohesive_energy_eV_per_atom": 4.64, "band_gap_eV": 1.02, "gap_is_direct": false, "least_direct_gap_eV": 1.31, "density_g_per_cm3": 7.09, "volume_Å3_per_atom": 16.24, "magnetic_order": "none", "dimensions_of_bonding": 3, "is_polar": false, "nearest_neighbours_Å": {"Ru–S": 2.31, "As–S": 2.38}, "neighbours": {"Ru": "3 S (1 at 2.31, 1 at 2.33 and 1 at 2.34 Å), 3 As (1 at 2.47, 1 at 2.49 and 1 at 2.50 Å) and 1 Ru at 2.82 Å [RuS₃As₃ octahedron, angles 77 to 105°]", "As": "1 S at 2.38 Å and 3 Ru (1 at 2.47, 1 at 2.49 and 1 at 2.50 Å)", "S": "3 Ru (1 at 2.31, 1 at 2.33 and 1 at 2.34 Å) and 1 As at 2.38 Å"}, "lowest_mixture_of_other_formulas": [{"formula": "RuAs2", "space_group": "Pnnm", "share_of_atoms": 0.5, "formation_energy_eV_per_atom": -0.451, "structure_is_from": "the Materials Project"}, {"formula": "RuS2", "space_group": "Pa-3", "share_of_atoms": 0.5, "formation_energy_eV_per_atom": -0.703, "structure_is_from": "the Materials Project"}], "energy_above_that_mixture_meV_per_atom": -21}, "measured": ["Measured: density 7.08 g/cm³ (arsenopyrite type, 298 K, X-ray density).", "Measured: density 7.08 g/cm³ (ruarsite).", "Measured: optical gap 1.2 eV (arsenopyrite type, 298 K, approximate, diffuse reflectance)."], "notes_on_the_results": {"notes": ["Through its 3 S, Ru shares an edge with 1 Ru, and corners with 4 Ru (Ru–S–Ru 122 to 126°). That count leaves out As.", "The formation energy is relative to hcp Ru, black As (not its usual form) and orthorhombic S₈.", "No moments survive from a start with parallel spins.", "The band gap is indirect, from a point near k = (0.48, 0, −0.21) to Γ. The least direct gap lies at a point near k = (0.07, 0.32, 0.08). Here k is in the reciprocal axes of the conventional cell.", "At its size, the gap in r²SCAN is typically 20 to 40% too narrow, by our tests, and can be under half the real one."]}, "run_times": {"relaxation_and_ground_state": ["The learned potential PET-MAD, first guess at the structure, which DFT may not use (12 atoms): 12 s on 4 vCPUs (AMD EPYC).", "r²SCAN single point, 2 runs (12 atoms): 17 s (48 k-points, spin-polarised) and 20 s (192 k-points) on 4 vCPUs (AMD EPYC).", "r²SCAN relaxation (12 atoms, 48 k-points, 7 steps): 20 s on 4 vCPUs (AMD EPYC).", "r²SCAN single point with band energies (12 atoms, 48 k-points, bands at 127 k-points): 10 s on 16 vCPUs (AMD EPYC).", "r²SCAN single point with band energies, 3 runs (12 atoms, 48 k-points): from 11 s (bands at 15 k-points) to 17 s (bands at 47 k-points) on 4 vCPUs (AMD EPYC), summing to 40 s.", "Together these used 9.9 vCPU-minutes."]}}